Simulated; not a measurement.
{"formula": "BaCuSb2", "space_group": "P4/nmm", "property": "optical response and colour of a metal", "method": {"name": "r²SCAN+rVV10", "program": "dft", "known_error": "In our tests on 21 metals, its reflectance near 633 nm missed the measured one by 4 percentage points in the median, but by 19 to 28 in copper, TiN and AuAl₂, and in an earlier test by 38 in VN."}, "notes": ["The spectrum is that of independent particles, without local fields or spin–orbit coupling. The free electrons' damping isn't calculated, but taken as 0.1 eV. The transitions between bands are smeared by 0.1 eV, and their lifetimes, which would smooth peaks and dips, are left out.", "A reflectance is a flat surface's at normal incidence, and the colour is that of its mirror reflection in daylight. They and ε are means over polarisations. The film is free-standing and has that mean ε, and the sunlight is AM1.5G. The sphere is far smaller than the wavelength, and a value for a range is a mean over photon energy. The dip is the lowest clear local minimum from 390 to 750 nm, and its place is only rough.", "r²SCAN+rVV10 puts the filled d bands of Cu too high, so any transitions from them begin too low, in a true metal by some tenths of an eV.", "The lowest plasmon is taken as the first energy at which ε₁ rises through zero with an ε₂ under 2, or under 5 if that zero is sharp. The strongest peak of energy loss can lie far higher."], "values": {"unscreened_plasma_energy_of_free_electrons_eV": 4.81, "least_unscreened_plasma_energy_over_polarisations_eV": 1.07, "polarisation_of_plasmon_and_onset": "across c", "lowest_plasmon_eV": 2.24, "interband_onset_eV": null, "width_of_clear_window_above_plasmon_eV": 0.0, "reflectance_percent": {"450 nm": 32, "550 nm": 27, "633 nm": 50, "650 nm": 54}, "permittivity_at_633_nm": {"ε1": 1.8, "ε2": 3.5}, "dip_in_reflectance": {"wavelength_nm": 520, "reflectance_percent": 24}, "interband_ε2": {"0.5 eV": 23, "0.75 eV": 19, "1 eV": 9.1, "1.25 eV": 4.0, "1.5 eV": 2.7, "2 eV": 3.4, "3 eV": 11, "5 eV": 6.4}, "colour_CIELAB": {"L*": 64, "a*": 21, "b*": 2, "C*": 21}, "sunlight_absorbed_by_an_opaque_piece_percent": 46, "daylight_through_a_10_nm_film_percent": 61, "width_of_hyperbolic_range_eV": 0.92, "absorption_of_a_small_sphere_in_water_um2_per_um3": {"400 to 700 nm": 22, "700 to 1350 nm": 4.4}, "mean_interband_ε2_from_800_to_2500_nm": 11}, "structure": {"origin_choice": 2, "cell": {"a": 4.465, "c": 11.453}, "sites": [["Ba", "2c", 0.25, 0.25, 0.2477], ["Cu", "2a", 0.75, 0.25, 0], ["Sb", "2b", 0.75, 0.25, 0.5], ["Sb", "2c", 0.25, 0.25, 0.8833]], "relaxed_in": "r²SCAN+rVV10", "starting_structure": "a calculated one from the Alexandria database"}, "ground_state": {"method": "r²SCAN+rVV10", "program": "dft", "energy_above_hull_meV_per_atom": 54, "magnetic_order": "none"}, "notes_on_the_results": {"notes": ["The free electrons' plasma energy is 4.81 eV (5.8 across c and 1.1 along c). The plasmon is given for light polarised across c, where the crystal conducts best. With the transitions between bands, the lowest plasmon lies at 2.24 eV, where that polarisation's ε₁ rises through zero and ε₂, with the free electrons' part, is 3.2. With such a loss a zero counts only if its width is under a fifth of its energy, and this one's width is 0.44 eV. By axis, the lowest plasmons are: 2.24 eV across c and none under 8 eV (a zero at 0.27 eV is too damped) along c.", "Up to 8 eV, the mean ε₂ of the transitions between bands has a local peak of 12 at 3.1 eV. For light polarised across c, the ε₂ of the transitions between bands is already over 1 at 0.3 eV, the lowest energy that is looked at, so no onset is given. It is over 1 at the plasmon, so no clear window, in which it would stay under 1, opens there.", "At 633 nm, by axis, ε is −3.8 + 3.3i across c and 13 + 3.8i along c. Depending on the polarisation, it reflects 59% across c and 33% along c, a contrast of 25 points by the unrounded values.", "Between 0.5 and 5 eV, a small sphere of it in water absorbs with its most prominent peak at 1.98 eV, where its cross-section for each volume is 44 μm² per μm³ and ε is −3.5 + 3.3i for the polarisation that absorbs most. By 5 eV that cross-section has risen further, to 71. The sphere's plasmon needs ε₁ near −3.5 and a small ε₂.", "From 1.07 eV to 1.99 eV the crystal is hyperbolic: ε₁ is negative for one polarisation and positive for another, and in both larger in size than ε₂. The loss matters least at 1.38 eV, where ε is −19 + 4.9i across c and 7.9 + 2.0i along c. Its lower end is set by the positive ε₁, and just beyond it ε is 4.0 + 4.2i along c. Its upper end is set by the negative ε₁, and just beyond it ε is −3.2 + 3.3i across c.", "The remaining notes are on the crystal's structure and ground state.", "Another structure of this formula, one from Alexandria in space group Cmcm, lies 42 meV per atom below the crystal."]}, "run_times": {"this_property": ["r²SCAN+rVV10 single point with independent-particle optics (8 atoms, 256 k-points, 128-point k-mesh for the optics, 133 bands, k·p interpolation between the k-points): 1.9 min on 4 vCPUs (Intel Xeon)."]}}